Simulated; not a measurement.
{"formula": "Sc2WO6", "space_group": "P4_2/mnm", "property": "Seebeck coefficient against doping and temperature", "of": {"carriers": "electrons"}, "method": {"name": "Boltzmann equation at a constant relaxation time, on r²SCAN's bands with spin–orbit coupling", "program": "The DFT code and BoltzTraP2 26.3.1", "known_error": "In our only tests with gaps over 1 eV in r²SCAN, on three oxides and TiCoSb, whose gaps reach 2.2 eV, it fell short of all 14 measured coefficients, typically by a third. Our checks add no k-points between the lines that a note describes, so a value can occasionally be off by several times what they show, above all where many bands cross near an edge, as in a supercell."}, "notes": ["Each mass is that of one parabolic band with as many electrons and the same conductivity or Seebeck coefficient.", "The values without an axis are for grains of all orientations side by side.", "While one sign of carrier conducts, the coefficient depends on how the relaxation time changes with energy, and not on its length. The second set of values has scattering in proportion to the density of states, which in doped crystals missed measurements by more, nearly always falling short, and sometimes had the wrong sign.", "The highest power factor is sought among the dopings of 10¹⁷ to 10²¹ per cm³ that give the coefficient the carriers' own sign, and leave the Fermi level within 0.5 eV of the gap.", "Doping only moves the Fermi level in the static crystal's bands, which is crude at 10²¹ per cm³. Phonon drag and polarons are left out, and whether the crystal can be so doped or so heated isn't calculated.", "The remaining notes are on the crystal's structure and ground state.", "The gap in r²SCAN is typically 20 to 30% too narrow, by our tests.", "With spin–orbit coupling a gap in r²SCAN is usually too narrow, so it needn't be nearer the real one than the gap without."], "values": {"net_doping_per_cm3": [1e+18, 1e+19, 1e+20, 1e+21], "seebeck_coefficient_microvolt_per_K": {"300 K": [-663, -465, -269, -90], "600 K": [-732, -534, -336, -142], "900 K": [-772, -574, -375, -180]}, "seebeck_coefficient_with_scattering_by_density_of_states_microvolt_per_K": {"300 K": [-627, -429, -237, -63], "600 K": [-694, -496, -298, -102], "900 K": [-733, -534, -336, -137]}, "seebeck_coefficient_by_axis_microvolt_per_K": {"a": {"300 K": [-681, -483, -288, -105], "600 K": [-754, -555, -357, -163], "900 K": [-794, -595, -397, -201]}, "c": {"300 K": [-655, -457, -261, -81], "600 K": [-720, -521, -323, -128], "900 K": [-757, -559, -361, -164]}}, "conductivity_over_relaxation_time_1e18_per_ohm_m_s": {"300 K": [0.01, 0.1, 1.0, 10], "600 K": [0.009, 0.09, 0.89, 8.0], "900 K": [0.0066, 0.066, 0.65, 5.7]}, "conductivity_over_relaxation_time_by_axis_1e18_per_ohm_m_s": {"a": {"300 K": [0.0048, 0.048, 0.49, 5.6], "600 K": [0.0049, 0.049, 0.49, 4.8], "900 K": [0.004, 0.04, 0.39, 3.6]}, "c": {"300 K": [0.022, 0.22, 2.1, 19], "600 K": [0.017, 0.17, 1.7, 14], "900 K": [0.012, 0.12, 1.2, 9.8]}}, "fermi_level_above_the_conduction_band_bottom_eV": {"300 K": [-0.13, -0.07, -0.01, 0.09], "600 K": [-0.33, -0.21, -0.08, 0.06], "900 K": [-0.55, -0.37, -0.19, 0.01]}, "conductivity_mass_in_electron_masses": {"300 K": [2.7, 2.7, 2.7, 2.8], "600 K": [3.1, 3.1, 3.2, 3.5], "900 K": [4.3, 4.3, 4.3, 4.9]}, "seebeck_mass_in_electron_masses": {"300 K": [3.7, 3.7, 3.7, 3.2], "600 K": [3.2, 3.2, 3.1, 2.8], "900 K": [2.9, 2.9, 2.9, 2.7]}, "highest_power_factor_over_relaxation_time_1e10_W_per_m_K2_s": {"300 K": 10, "600 K": 17, "900 K": 18}, "doping_at_that_power_factor_per_cm3": {"300 K": 4e+20, "600 K": 6e+20, "900 K": 9e+20}, "seebeck_coefficient_at_that_power_factor_microvolt_per_K": {"300 K": -157, "600 K": -180, "900 K": -192}, "gap_of_these_bands_eV": 2.81}, "structure": {"cell": {"a": 4.755, "c": 9.333}, "sites": [["Sc", "4e", 0, 0, 0.3336], ["W", "2a", 0, 0, 0], ["O", "4f", 0.2875, 0.2875, 0], ["O", "8j", 0.3102, 0.3102, 0.347]], "relaxed_in": "r²SCAN", "starting_structure": "a calculated one from the Alexandria database"}, "ground_state": {"method": "r²SCAN", "program": "dft", "energy_above_hull_meV_per_atom": 9, "magnetic_order": "none"}, "notes_on_the_results": {"notes": ["The bands have a gap of 2.81 eV, against a gap of 2.91 eV without spin–orbit coupling.", "Within 0.3 eV of their bottom, the conduction bands have minima at Γ (one valley), at Γ (one valley, 0.24 eV higher), at M (one valley, 0.24 eV higher) and at R (2 valleys, 0.28 eV higher). Valleys with a barrier of under 15 meV between them count as one. Where two bands cross, the interpolation can make the crossing look like a valley.", "The sums count the calculated bands' states within 1.2 eV of the band edges, with BoltzTraP2's limit on the Fermi function's argument (fd._FD_XMAX) set to 60. For the second set, our script finds the mean squared velocity at each energy in bins of 0.005 meV, on up to eight randomly shifted k-meshes.", "BoltzTraP2 interpolated the bands from 214 k-points that symmetry leaves distinct, and misses further points near the edges by about 1 meV. The crystal's lattice planes lie up to 9.3 Å apart, so each k-point near a band edge was put on a line of 12 across the zone, at right angles to those planes. As a check, the sums were repeated with lines of half as many, and with a Fourier series that is smoother from one line to the next, each time with other random shifts. That changes the given tables of Seebeck coefficients and conductivities by 2% or less, with a coefficient's size taken as at least 86 μV/K and at most 500.", "The remaining notes are on the crystal's structure and ground state.", "The crystal lies 9 meV per atom above another structure of this formula, one built by analogy with a form of Sc₂TeO₆, in space group P321."]}, "run_times": {"this_property": ["r²SCAN+SOC single point with band energies, 4 runs (18 atoms, 75 k-points): from 9 s (bands at 8 k-points) to 66 s (bands at 155 k-points) on 16 vCPUs, summing to 1.8 min.", "BoltzTraP2, band interpolation and Boltzmann transport, 3 runs (18 atoms, 13 bands): from 21 s (214 irreducible k-points) to 25 s (130 irreducible k-points) on 4 vCPUs (AMD EPYC), summing to 69 s.", "BoltzTraP2, band interpolation and search for valleys (18 atoms, 13 bands, 65 irreducible k-points): 3 s on 4 vCPUs (AMD EPYC).", "Together these used 34 vCPU-minutes."]}}